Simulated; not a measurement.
{"material": "amorphous Y₀.₈Al₀.₂O₁.₅ on Si₃Ge", "family": "amorphous insulators on silicon, germanium and other cubic channels", "design": {"channel": "Si3Ge", "host": "Y", "guest": "Al", "share": 0.2, "nitrogen": 0}, "what": "one cell of amorphous Y₀.₈Al₀.₂O₁.₅", "formula": "Al8Y32O60", "method": "Quenched from the melt with the learned potential PET-MAD, which also gave the vibrations, and relaxed with its cell in r²SCAN (our DFT code). The gap with vibrations is from one snapshot, so its difference from the gap at rest is noisy. A gap is at Γ. It passes over one filled level for every 20 anions, and up to as many empty ones that are spread over fewer than ten atoms. The optical permittivity is from r²SCAN in VASP.", "check_against_measurements": {"summary": "This method failed its check, against internal photoemission from one group on 12 channels and photoemission from seven groups on silicon. Between channels, a change in the insulator's conduction edge over the channel's valence edge was 0.68 eV off (root mean square), where 0.5 was allowed and predicting no change gives 0.70. A change of insulator was 0.69 eV off for electrons, against 0.64, and 0.87 for holes, against 0.92. Without silica, both were about twice as far off as predicting no change. Against internal photoemission, the conduction edges of insulators other than silica lay 0.5 eV too low on silicon, on average, and 0.5 eV too high on germanium. Barriers for holes were 0.7 eV too high on average, and Al₂O₃'s and HfO₂'s on silicon 0.9 to 2.3 eV too high. Nine of the alloy channels weren't compared, SiGe among them. The channel's gap, which the barrier for electrons subtracts, is unchecked, as are the density, the permittivity and the bonds.", "properties": {}}, "caveats": ["By our own rule, a cell is partly crystallised if its cations' strongest Bragg peak is over half a perfect crystal's. Glassy ones have 0.15 to 0.4 of it, and some lie between.", "The hybrid's gaps of these glasses can miss those of real films by about 2 eV either way. Silica's is 9.9 eV against a measured 8.9 (Afanas'ev and Stesmans, 2000)."], "quench_ps": 13.8, "partly_crystallised": false, "density_g_cm3": 4.629, "optical_permittivity_zz": 3.593, "gap_ev": {"r2scan": 4.127, "hse06": 5.117, "dielectric_dependent_pbe0": 6.109, "dielectric_dependent_pbe0_with_vibrations": 6.064}, "cations": {"Al": {"anions_around": 4.0, "median_bond_angstrom": 1.76}, "Y": {"anions_around": 6.312, "median_bond_angstrom": 2.29}}, "largest_force_left_ev_angstrom": 0.027, "structure_from_learned_potential": {"lattice_angstrom": [[11.407, 0.0, 0.0], [0.0, 11.407, 0.0], [0.0, 0.0, 11.407]], "sites_fractional": [["O", 0.0097, 0.6601, 0.9892], ["Y", 0.4763, 0.4828, 0.5754], ["O", 0.1444, 0.6335, 0.7128], ["O", 0.1705, 0.8571, 0.924], ["Y", 0.8015, 0.7656, 0.5905], ["Y", 0.3648, 0.2765, 0.3264], ["O", 0.4901, 0.9415, 0.5919], ["Y", 0.0016, 0.5586, 0.5994], ["O", 0.5872, 0.1596, 0.7082], ["O", 0.6067, 0.289, 0.9209], ["Y", 0.2152, 0.0163, 0.8154], ["O", 0.567, 0.412, 0.1249], ["Y", 0.4301, 0.2372, 0.7972], ["O", 0.4887, 0.6418, 0.0462], ["O", 0.9692, 0.0206, 0.4096], ["Al", 0.5505, 0.7077, 0.779], ["Y", 0.9284, 0.0348, 0.6066], ["Y", 0.3106, 0.9663, 0.2426], ["O", 0.0782, 0.51, 0.1746], ["Y", 0.6222, 0.214, 0.5293], ["O", 0.4445, 0.6558, 0.4795], ["O", 0.7483, 0.0476, 0.8708], ["Y", 0.9454, 0.3636, 0.0959], ["Al", 0.3029, 0.1801, 0.0168], ["O", 0.907, 0.846, 0.8946], ["O", 0.9873, 0.8456, 0.5877], ["O", 0.6812, 0.5447, 0.2738], ["O", 0.5386, 0.8323, 0.8771], ["O", 0.6497, 0.4012, 0.5262], ["Y", 0.5416, 0.2219, 0.0903], ["Y", 0.6111, 0.963, 0.7393], ["O", 0.4707, 0.9823, 0.3594], ["Al", 0.1128, 0.5527, 0.0283], ["O", 0.8524, 0.6224, 0.4589], ["O", 0.0803, 0.4209, 0.957], ["O", 0.3864, 0.3061, 0.9872], ["O", 0.2565, 0.1147, 0.3907], ["O", 0.7025, 0.0892, 0.4011], ["O", 0.7457, 0.8448, 0.4056], ["Y", 0.7771, 0.7114, 0.2717], ["Y", 0.7864, 0.4482, 0.4079], ["Y", 0.8207, 0.6564, 0.9255], ["Al", 0.0628, 0.0932, 0.0983], ["O", 0.2503, 0.5944, 0.9745], ["O", 0.7934, 0.4942, 0.0391], ["O", 0.37, 0.086, 0.9116], ["Y", 0.1751, 0.5081, 0.3364], ["O", 0.3993, 0.6655, 0.7654], ["Y", 0.3238, 0.9974, 0.5358], ["Y", 0.0524, 0.7874, 0.773], ["O", 0.7629, 0.7632, 0.0841], ["O", 0.2248, 0.8803, 0.6732], ["O", 0.2355, 0.3171, 0.7771], ["O", 0.2499, 0.8577, 0.4116], ["O", 0.9435, 0.8194, 0.2538], ["O", 0.0578, 0.1933, 0.5717], ["O", 0.1212, 0.6478, 0.4603], ["Y", 0.539, 0.4783, 0.9384], ["Al", 0.7119, 0.446, 0.1584], ["O", 0.1538, 0.1504, 0.9842], ["O", 0.1287, 0.9771, 0.1768], ["O", 0.9383, 0.0172, 0.0479], ["Al", 0.5816, 0.0727, 0.3053], ["O", 0.1862, 0.3344, 0.3977], ["O", 0.0244, 0.2086, 0.19], ["Y", 0.0583, 0.2761, 0.8451], ["O", 0.6461, 0.6051, 0.8447], ["Al", 0.9466, 0.2995, 0.5916], ["Y", 0.2771, 0.7026, 0.5788], ["O", 0.6381, 0.0252, 0.1689], ["Y", 0.7491, 0.2268, 0.8199], ["O", 0.4283, 0.2928, 0.5171], ["O", 0.3536, 0.47, 0.2881], ["O", 0.5788, 0.758, 0.2608], ["Y", 0.4927, 0.586, 0.2263], ["O", 0.6189, 0.7528, 0.6481], ["O", 0.3019, 0.1254, 0.6744], ["Y", 0.2669, 0.5053, 0.7967], ["O", 0.5439, 0.221, 0.2918], ["Y", 0.823, 0.9876, 0.293], ["O", 0.2817, 0.4883, 0.5915], ["O", 0.3536, 0.1507, 0.1595], ["O", 0.9555, 0.3937, 0.4725], ["O", 0.806, 0.3527, 0.2345], ["O", 0.7705, 0.948, 0.6445], ["Y", 0.0797, 0.1775, 0.37], ["Y", 0.5836, 0.8432, 0.0833], ["Y", 0.3456, 0.7584, 0.9518], ["Y", 0.0603, 0.8316, 0.4089], ["O", 0.3894, 0.8643, 0.1048], ["Al", 0.8907, 0.9996, 0.8996], ["O", 0.8969, 0.661, 0.7272], ["O", 0.0052, 0.0496, 0.7951], ["O", 0.8201, 0.2178, 0.6234], ["O", 0.8954, 0.2564, 0.941], ["Y", 0.0154, 0.8352, 0.0688], ["Y", 0.2399, 0.2917, 0.5855], ["O", 0.4561, 0.4296, 0.7648], ["Y", 0.5496, 0.82, 0.4525], ["O", 0.9903, 0.3917, 0.7043]]}, "structure_after_r2scan": {"lattice_angstrom": [[11.379, -0.347, 0.253], [-0.347, 11.515, 0.111], [0.253, 0.111, 11.024]], "sites_fractional": [["O", 0.0058, 0.6667, 0.9864], ["Y", 0.5015, 0.4999, 0.5715], ["O", 0.1469, 0.619, 0.7265], ["O", 0.1741, 0.8683, 0.9352], ["Y", 0.8009, 0.7444, 0.6038], ["Y", 0.3845, 0.3009, 0.3068], ["O", 0.4836, 0.9106, 0.6097], ["Y", 0.0042, 0.5447, 0.6215], ["O", 0.5929, 0.1677, 0.6894], ["O", 0.6041, 0.2905, 0.9095], ["Y", 0.2175, 0.0304, 0.8184], ["O", 0.5446, 0.3882, 0.1444], ["Y", 0.4431, 0.2527, 0.7786], ["O", 0.4892, 0.6481, 0.0566], ["O", 0.9728, 0.0063, 0.4217], ["Al", 0.5484, 0.7032, 0.7744], ["Y", 0.9176, 0.0235, 0.6161], ["Y", 0.3112, 0.9741, 0.2414], ["O", 0.0474, 0.508, 0.1801], ["Y", 0.6296, 0.2209, 0.4984], ["O", 0.4439, 0.6635, 0.4532], ["O", 0.7651, 0.0613, 0.8415], ["Y", 0.9235, 0.3589, 0.1042], ["Al", 0.299, 0.2166, 0.0095], ["O", 0.912, 0.858, 0.8847], ["O", 0.9823, 0.8418, 0.6065], ["O", 0.6628, 0.5424, 0.2988], ["O", 0.544, 0.8329, 0.867], ["O", 0.6747, 0.4023, 0.5432], ["Y", 0.5457, 0.1985, 0.0796], ["Y", 0.6069, 0.98, 0.7401], ["O", 0.4682, 0.9647, 0.3629], ["Al", 0.0965, 0.5557, 0.0299], ["O", 0.8783, 0.6277, 0.4655], ["O", 0.0683, 0.4258, 0.9532], ["O", 0.3635, 0.3517, 0.9611], ["O", 0.2847, 0.119, 0.3967], ["O", 0.7006, 0.0602, 0.3893], ["O", 0.7673, 0.8285, 0.4103], ["Y", 0.7792, 0.7069, 0.2649], ["Y", 0.8064, 0.459, 0.4154], ["Y", 0.815, 0.6543, 0.9322], ["Al", 0.0545, 0.1076, 0.1028], ["O", 0.2403, 0.6004, 0.9859], ["O", 0.7671, 0.4968, 0.0564], ["O", 0.3766, 0.1183, 0.9152], ["Y", 0.153, 0.4922, 0.3399], ["O", 0.3943, 0.6668, 0.7722], ["Y", 0.3317, 0.9852, 0.535], ["Y", 0.0627, 0.7798, 0.7797], ["O", 0.7746, 0.7763, 0.0811], ["O", 0.2213, 0.8824, 0.6836], ["O", 0.2257, 0.3111, 0.7641], ["O", 0.2331, 0.8671, 0.4039], ["O", 0.954, 0.8125, 0.252], ["O", 0.0638, 0.1902, 0.5643], ["O", 0.1286, 0.6366, 0.4711], ["Y", 0.5353, 0.4774, 0.955], ["Al", 0.6845, 0.4386, 0.1841], ["O", 0.1513, 0.1679, 0.9859], ["O", 0.1277, 0.0126, 0.1945], ["O", 0.9332, 0.0195, 0.0558], ["Al", 0.5814, 0.0556, 0.2962], ["O", 0.1971, 0.3201, 0.3825], ["O", 0.0032, 0.2109, 0.2018], ["Y", 0.0488, 0.2739, 0.8439], ["O", 0.6433, 0.6174, 0.8547], ["Al", 0.9514, 0.2867, 0.5722], ["Y", 0.2854, 0.686, 0.5801], ["O", 0.6147, 0.0293, 0.1411], ["Y", 0.7577, 0.2482, 0.7958], ["O", 0.4483, 0.3154, 0.5045], ["O", 0.3353, 0.4857, 0.2794], ["O", 0.5975, 0.7722, 0.2605], ["Y", 0.4782, 0.6112, 0.2522], ["O", 0.609, 0.6913, 0.6236], ["O", 0.3204, 0.1256, 0.6669], ["Y", 0.2765, 0.4929, 0.8124], ["O", 0.5486, 0.2014, 0.2975], ["Y", 0.8429, 0.9793, 0.2956], ["O", 0.2996, 0.4896, 0.5946], ["O", 0.3549, 0.1779, 0.1498], ["O", 0.9798, 0.404, 0.4688], ["O", 0.7831, 0.3507, 0.2537], ["O", 0.7494, 0.9209, 0.6375], ["Y", 0.1036, 0.1502, 0.3615], ["Y", 0.5867, 0.8388, 0.075], ["Y", 0.3419, 0.7597, 0.9535], ["Y", 0.05, 0.809, 0.4216], ["O", 0.3912, 0.8645, 0.1076], ["Al", 0.8931, 0.009, 0.9], ["O", 0.8968, 0.6459, 0.741], ["O", 0.014, 0.0688, 0.7992], ["O", 0.8206, 0.1993, 0.5838], ["O", 0.8786, 0.2547, 0.9486], ["Y", 0.0114, 0.841, 0.0634], ["Y", 0.2558, 0.2847, 0.5706], ["O", 0.472, 0.4444, 0.761], ["Y", 0.5704, 0.8238, 0.4595], ["O", 0.9432, 0.3634, 0.7088]]}, "run_times": ["r²SCAN and HSE06 on the channel's crystal in our DFT code (8 atoms): 120 s on 16 vCPUs (Intel Xeon).", "melt, quench and vibrations of the glass with PET-MAD, 6 runs (100 atoms): 1,628 to 1,835 s each on 4 vCPUs (AMD EPYC, Intel Xeon).", "r²SCAN relaxation of the glass in our DFT code, 6 runs (100 atoms): 88 to 340 s each on 16 vCPUs (AMD EPYC, Intel Xeon).", "levels of the glass in our DFT code, once with HSE06 and twice with dielectric-dependent PBE0, 6 runs (100 atoms): 212 to 380 s each on 16 vCPUs (AMD EPYC, Intel Xeon).", "melt and quench of the insulator on the channel with PET-MAD, 10 runs (219 atoms): 680 to 1,261 s each on 16 vCPUs (AMD EPYC, Intel Xeon).", "r²SCAN relaxation of the stack in our DFT code, 10 runs (219 atoms): 130 to 404 s each on 16 vCPUs (AMD EPYC, Intel Xeon)."]}